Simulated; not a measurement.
{"formula": "Ag7Au2Al2", "space_group": "C2/m", "property": "orbital make-up of the electronic states", "method": {"name": "r²SCAN, with Löwdin's projections of the states", "program": "our DFT code", "known_error": "In our tests on 61 crystals, our DFT code and VASP agreed within 0.05 eV on a centre and 1 point on a share nine times in ten, but another choice of orbitals often changes a share by 10 to 60% of itself, and typically moves a centre by 0.1 eV, or by 0.3 for an early metal's d and 0.7 for a metal's p."}, "notes": ["Our DFT code projects the states on free atoms' orbitals, made orthogonal by Löwdin's method, and our own script averages over energy, so counts and shares are approximate.", "A shell's centre is the mean energy of the middle 80% of its filled states, over all its element's atoms, and its marks are the means around their 10% and 90% points. Its count includes its share of the bonds, so a formally empty shell has one too.", "Energies are from the Fermi level, and states are counted down to −12 eV, or −17 for Al 3p. A shell may have gaps between its marks, so its centre is a mean and needn't be a level. Weight in a distant band can pull a mark far out, and the centre too.", "Densities of states are of both spins, and are converged to about 5%, except beside narrow peaks and in dips. Those at the Fermi level are averaged over about 0.1 eV, so beside a steep edge they take in its tail.", "These states are calculated without spin–orbit coupling, which would split Au 5d."], "caution": "Some of these results are doubtful; see the notes after them.", "structure": {"cell": {"a": 5.577, "b": 8.161, "c": 8.35, "beta": 92.55}, "sites": [["Ag", "2a", 0, 0, 0], ["Ag", "4i", 0.2507, 0, 0.709], ["Ag", "8j", 0.1244, 0.3104, 0.8562], ["Au", "4h", 0, 0.2543, 0.5], ["Al", "4i", 0.2278, 0, 0.3782]], "relaxed_in": "r²SCAN", "starting_structure": "a calculated one from the Alexandria database"}, "values": {"filled_shells": {"Ag 4d": {"electrons_per_atom": 9.8, "centre_eV": -4.9, "lower_mark_eV": -6.2, "upper_mark_eV": -3.6}, "Au 5d": {"electrons_per_atom": 9.6, "centre_eV": -5.34, "lower_mark_eV": -7.0, "upper_mark_eV": -3.6}, "Al 3p": {"electrons_per_atom": 2.6, "centre_eV": -3.88, "lower_mark_eV": -7.4, "upper_mark_eV": -0.5}}, "states_at_the_fermi_level_per_eV_per_atom": 0.26, "mean_states_per_eV_per_atom_in_ranges_from_the_fermi_level": {"−1.5 to 0 eV": 0.28, "−0.3 to 0 eV": 0.27, "0 to 0.3 eV": 0.27, "0 to 1.5 eV": 0.24}, "shares_at_the_fermi_level_percent": {"Al 3p": 30, "Ag 4d": 10, "Au 5d": 6, "the rest": 55}, "states_at_the_fermi_level_per_eV_per_atom_of_its_element": {"Ag 4d": 0.04, "Au 5d": 0.088, "Al 3p": 0.43}}, "ground_state": {"method": "r²SCAN", "program": "our DFT code", "energy_above_hull_meV_per_atom": 74, "magnetic_order": "none"}, "notes_on_the_results": {"notes": ["Within 1.5 eV of the Fermi level the density of states, per eV and atom and averaged over about 0.1 eV, is highest (0.31) at −0.85 eV. Within 1.5 eV of the Fermi level it is lowest (0.18) at +0.55 eV.", "The rest of the states lies in shells that aren't named, such as most elements' outer s, or in no orbital, as between the atoms. At the Fermi level it is so large that the named shells are a poor description. Most metals' empty p shells aren't projected on, so their neighbours' counts and shares take in part of that weight."]}, "run_times": {"this_property": ["Our DFT code, r²SCAN single point with density of states (11 atoms, 320 k-points, 1,568-point k-mesh for the density of states): 25 s on 16 vCPUs (AMD EPYC)."]}}